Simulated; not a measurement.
{"defect": "a vacancy of O", "passivant": "F", "place": "0.8 Å into the amorphous Al₂SiO₅ from interface 1, the Ga face, (0001), of GaN under Al₂SiO₅", "stack": "Al₂SiO₅ on GaN(0001)", "series": ["the passivants of one O vacancy (at O160, a vacancy of O) in a stack of Al₂SiO₅ on GaN(0001), by the passivant"], "model": "The clean cell has 275 atoms and is 11.5 × 11.5 Å in the plane. It repeats 13 Å of GaN and 11 Å of amorphous Al₂SiO₅, with no vacuum. The cell is a periodic stack of 13 Å of GaN(0001), at its own r²SCAN lattice in the plane, and 11 Å of amorphous Al₂SiO₅, of about 2.8 g/cm³. The channel's two faces have 14 Ga–O, 7 N–Al, 5 N–Si, 3 N–H and 1 Ga–H bonds. The film has just enough oxygen to close every shell. The learned potentials NEP89 and PET-MAD melted the film and cooled it over about 110 ps, with restraints that kept the faces' chosen bonds, the layers and a small dipole, and kept it from crystallising. It was chosen from several such quenches for a clean gap and a weak field in the channel, in r²SCAN. r²SCAN made and undid 12 defects in it, to let it settle, and relaxed its atoms and its period. A real interface has many local structures, and this is only one model.", "method": "Plane-wave PAW DFT in our DFT code, with waves that fade out about a cutoff of 510 eV and end at 561, the one k-point (¼, ¼, ¼) and 0.01 eV of Gaussian smearing. The meta-GGA r²SCAN and the screened hybrid HSE06 each relaxed all the atoms, at a fixed lattice. The learned potential PET-MAD, which knows no charge, relaxed 56 starts of the bare defect and 92 with the passivant, and proposed their forms. Rough neutral single points, and then the relaxed states' orbitals, suggested which charges could be stable with the Fermi level between about -0.8 and 4.8 eV on HSE06's scale below. No charge past ±4 was tried, nor past ±2 in a cell that differs from the clean one only by an O atom or an added H. r²SCAN relaxed the likeliest forms, and any that were built by rule, with the charge +2, +1 or 0 when bare and +1 or 0 with the passivant. In each charge that the bare defect or the passivated one held, it also relaxed any new form among the lowest two that another learned potential found from those forms and 32 or more distortions. For the bare and the passivated defect that search had two rounds, whose starts and forms are counted together, repeats included. The second had more and other distortions, and handed up to twice as many forms to r²SCAN. HSE06 relaxed the lowest of them, and further starts. Each charge's lowest state was then solved again with a free spin and a search for lower electronic states. A charge counts only if it stays at the defect, and its periodic images are removed by this study's own solution of Komsa and Pasquarello's model for layered dielectrics. The single points are only of the charges that HSE06 holds. So small a cell can't show a shallow level. A layer's band edges are calculated apart, in the same functional on a k-mesh, and lined up by the potential at its inner atoms. They are the bulk material's, and lack a thin layer's confinement, though a monolayer's are those of the lone sheet. A crystal's have r²SCAN's shift from spin–orbit coupling, which nothing else has, and a glass's lie in the tails of its bands. No energy has vibrations or temperature.", "known_errors": "Against 10 measured activation energies of H₂'s reaction with dangling bonds and of the H's loss, with zero-point terms, HSE06 was 0.35 eV off on average (16% of their size). That missed our marks, but beat predicting no change between like cases. The others' mean misses were: HISS 0.36 eV (17%), r²SCAN 0.39 eV (18%). At the Si and Ge of a channel, its barriers counted from H₂ in the gas were on average 0.33 eV too low (21%), and its energies to free an H atom 0.48 eV too high (18%). Some of the measured barriers count from H₂ dissolved in the oxide, which could move that first error by 0.1 eV (6%) either way. Those are all in Si, SiGe, SiC or SiO₂, and no other material's, passivant's or step's energy was checked. r²SCAN's anharmonic X–H stretches were on average 2.6% from 12 measured ones, some of them on free surfaces. That failed our check, as it did no better between like cases than predicting no change. Against 10 measured levels of dangling bonds at Si and SiC under SiO₂, HSE06 was 0.58 eV off on average (28% of the gap). That failed our check, as it did no better between like cases than predicting no change. On Si its +1/0 levels were on average 0.31 eV too low (28%), and its 0/−1 levels 0.13 eV too high (12%). On SiC those of a C adatom over a second-layer C, which may not be the measured centre, were 2.01 eV too high (62%). On the hollow site, which was tried afterwards, its +1/0 level was 0.43 eV too low (13%), and its 0/−1 level 0.92 eV too high (28%). Against 46 measured levels of main-group defects in bulk crystals, placed in the middle of such stacks' channels, HSE06 gave a value for 43, and was 0.13 eV off on average (7% of the gap). That missed our marks, but beat predicting no change between like cases. Against 24 measured levels of transition metals placed likewise, HSE06 was 0.18 eV off on average (13% of the gap). That passed our check. Against 9 measured levels in insulators, which are less surely assigned, HSE06 gave a value for 7, and was 0.54 eV off on average (8% of the insulator's calculated gap), mostly too low. That missed our marks, but beat predicting no change between like cases. Against 36 measured valence offsets at insulators, HSE06 was 0.73 eV off on average (36% of their size), mostly too low. That missed our marks, but beat predicting no change between like cases. HSE06's isotropic hyperfine couplings were a median of 22% from 9 measured ones. That missed our marks, but beat predicting no change between like cases. A 4×4 k-mesh moved r²SCAN's formation energies of seven defects by up to 0.03 eV (about 1%) in a stack on Si that is 12 Å wide, and a Si vacancy's by 0.18 eV (about 5%) in one of 11 Å. The search for forms had one round unless the method says two, and it can miss a lower one, above all in a glass. After one round, a harder search put some charge over 0.1 eV lower in r²SCAN in 18 of 70 random defects, by 0.55 eV on average (19% of those formation energies) and up to 1.3. After two, a third round did so in 8 of 50 others, by 0.47 eV on average (23% of those formation energies) and up to 1.0. A state with fewer than two unpaired electrons had our DFT code's light search for lower electronic states, and its standard one lowered none of 180 such states. In 139 defects, VASP's r²SCAN levels on the same structures differed by 0.02 eV on average (0.8% of the first layer's HSE06 gap). In 73 cases drawn at random, a wider search from another seed found a passivated form over 0.1 eV lower in r²SCAN for 21, by up to 3.44 eV (74% of its binding energy). In 69 cases, VASP's r²SCAN binding energy on the same structures differed by 0.03 eV on average (0.5%).", "notes": ["The lone interstitial: In HSE06's charge −1 it brings the new bonds O191–Si205, Al208–F276, O217–Al222 and Al229–F276. Charge +1 is lower in part of the gap, with holes in a new bond between two of the stack's anions beside the F.", "Bare: No vacancy was annealed. An ionic glass can close up around an ionised one, so charge +2 may reach lower forms, which would raise its levels. In two bulk cells of amorphous IGZO, anneals gained 0.5 to 0.9 eV, though much of that may have been the glass's own ageing.", "Bare: The defect may have further levels in its own layer's wider gap, since a charge whose orbital lies in the bands of GaN can't be kept on it here.", "With the passivant: Other charges were tried only in r²SCAN, which gave none that HSE06 took up. This cell can't show a shallow level.", "With the passivant: The defect may have further levels in its own layer's wider gap, since a charge whose orbital lies in the bands of GaN can't be kept on it here."], "conventions": "Edges, levels and orbitals count from each functional's own valence edge of GaN, where that layer comes nearest to the bare defect, though a lone interstitial inside that layer counts from the edge at its own place. A built-in field makes that edge vary with depth, which moves any energy that changes the charge. A binding energy is what it takes to remove the passivant, and a reaction energy is negative where passivation gives energy off. An energy at an edge or at mid-gap has the Fermi level there in GaN, and each defect in its lowest held charge. Atoms keep their numbers in the clean stack, added ones follow those, and z runs across the layers. Each near atom is at its periodic image nearest the defect, so a bond may cross the cell's edge. An IAO charge is an atom's charge in our DFT code's intrinsic atomic orbitals.", "band_edges_eV": {"HSE06": {"GaN": {"valence": 0.0, "conduction": 3.21}, "amorphous Al₂SiO₅": {"valence": -0.8, "conduction": 4.92}}, "HISS": {"GaN": {"valence": 0.0, "conduction": 4.06}, "amorphous Al₂SiO₅": {"valence": -1.04, "conduction": 5.72}}, "TASK": {"GaN": {"valence": 0.0, "conduction": 3.11}, "amorphous Al₂SiO₅": {"valence": -0.63, "conduction": 5.88}}, "r²SCAN": {"GaN": {"valence": 0.0, "conduction": 2.36}, "amorphous Al₂SiO₅": {"valence": -0.52, "conduction": 4.1}}, "G₀W₀ from HSE06, in the bulk crystal, on HSE06's scale, with no like correction to the defect's levels": {"known_error": "G₀W₀'s edges aren't shown to be better than the hybrids'. It has no vertex terms or vibrations, its gap of Si is 1.41 eV, or 26% over the 1.12 measured at room temperature, and a start from r²SCAN made seven crystals' gaps 6 to 15% narrower.", "GaN": {"valence": -0.8, "conduction": 3.11}}}, "binding_energy_eV": {"against a free F atom": {"with both in charge +1": {"HSE06": 6.12, "HISS": 6.34, "r²SCAN": 6.29}, "at the valence edge": {"HSE06": 3.64, "HISS": 3.41, "r²SCAN": 4.48}, "at mid-gap": {"HSE06": 5.25, "HISS": 5.43, "r²SCAN": 5.66}, "at the conduction edge": {"HSE06": 5.64, "HISS": 5.57, "r²SCAN": 6.12}}, "against interstitial F, as found at one place 2.7 Å into the amorphous Al₂SiO₅": {"at the valence edge, with that as the fluoride ion": {"HSE06": 1.96}, "at mid-gap, with that as the fluoride ion": {"HSE06": 1.96}, "at the conduction edge, with that as the fluoride ion": {"HSE06": 0.75, "r²SCAN": 1.2}}}, "reaction_energy_at_mid-gap_eV": {"exchanging atoms with F₂ molecules": {"HSE06": -4.47, "HISS": -4.79, "r²SCAN": -4.81}, "from HF, giving off 1/2 H₂": {"HSE06": -1.56, "HISS": -1.74, "r²SCAN": -1.99}}, "effect on the gap of GaN": {"bare, it has a deep level in the gap; with the passivant, it has the charge +1 across the gap, as a fixed charge or an ionised donor": ["HSE06", "HISS", "r²SCAN"]}, "lowest_held_charges_as_the_Fermi_level_rises_through_that_gap": {"bare": {"HSE06": ["+2", "+1", "0"], "HISS": ["+2", "+1", "0"], "TASK": ["+2", "+1", "0"], "r²SCAN": ["+2", "+1", "0"]}, "passivated": {"HSE06": ["+1"], "HISS": ["+1"], "r²SCAN": ["+1"]}}, "charge_transition_levels_eV": {"bare": {"+2/+1": {"HSE06": 2.48, "HISS": 2.94, "TASK": 1.88, "r²SCAN": 1.81}, "+1/0": {"HSE06": 2.73, "HISS": 3.28, "TASK": 2.22, "r²SCAN": 2.19}}, "passivated": "No deep level was found."}, "agreement_of_the_functionals": {"spread_of_the_binding_energy_at_mid-gap": "0.41 eV, or 8% of HSE06's binding energy", "all_give_the_reaction_with_the_elements_one_sign": true, "all_give_one_effect_on_the_gap": true}, "bare_at_mid-gap_in_HSE06": [{"charge": "+2", "net_spin_moment_mu_B": 0, "atoms": [{"atom": "Al192", "bonds_angstrom": {"O197": 1.702, "O155": 1.774, "O159": 1.798, "O214": 1.86}, "bond_angles_degrees": [100.7, 108.7, 109.0, 110.1, 112.7, 114.8], "iao_charge": 1.36, "iao_charge_in_the_clean_stack": 1.37}, {"atom": "Ga145", "bonds_angstrom": {"N131": 1.87, "N130": 1.873, "N127": 1.875}, "bond_angles_degrees": [117.2, 118.5, 119.5], "iao_charge": 0.96, "iao_charge_in_the_clean_stack": 0.92}, {"atom": "Al212", "bonds_angstrom": {"O247": 1.671, "O249": 1.77, "O164": 1.821, "O161": 1.834}, "bond_angles_degrees": [94.9, 102.3, 107.6, 110.7, 111.3, 129.0], "iao_charge": 1.36, "iao_charge_in_the_clean_stack": 1.32}, {"atom": "O247", "bonds_angstrom": {"Al170": 1.662, "Al212": 1.671}, "bond_angles_degrees": [147.5], "iao_charge": -0.96, "iao_charge_in_the_clean_stack": -0.92}, {"atom": "Al265", "bonds_angstrom": {"O244": 1.724, "O201": 1.729, "O161": 1.823, "O157": 1.879}, "bond_angles_degrees": [95.0, 103.5, 107.5, 113.4, 116.3, 120.2], "iao_charge": 1.38, "iao_charge_in_the_clean_stack": 1.38}], "distances_across_the_defect_angstrom": {"Ga145–Al212": 4.04, "Al192–Ga145": 4.21, "Al192–Al212": 5.13}, "new_bonds_angstrom": {"O157–Al265": 1.88, "Al192–O214": 1.86}, "broken_bonds_angstrom": {"O247–Al265": 3.34}, "largest_move_of_a_host_atom_angstrom": {"within 5 Å": 1.19, "beyond": 0.58}, "localised_orbitals": [{"eV": 3.86, "spin": "both", "filling": 0.0, "share_on_the_near_atoms": 0.47, "largest_shares": {"Ga145": 0.24, "N127": 0.05, "N130": 0.04, "N131": 0.04}}], "included_correction_for_periodic_images_eV": 0.45}], "passivated_in_HSE06": [{"charge": "+1", "net_spin_moment_mu_B": 0, "atoms": [{"atom": "F276", "bonds_angstrom": {"Al212": 1.875, "Ga145": 1.877}, "bond_angles_degrees": [126.8], "iao_charge": -0.47}], "new_bonds_angstrom": {"Ga145–F276": 1.88, "Al192–O214": 1.87, "Al212–F276": 1.87}, "largest_move_of_a_host_atom_angstrom": {"within 5 Å": 1.13, "beyond": 0.15}, "included_correction_for_periodic_images_eV": 0.13, "near_atoms_angstrom": {"F276": [0.0, 0.0, 0.0], "Al212": [0.57, 1.55, 0.89], "Ga145": [-0.1, -0.26, -1.86], "O249": [1.06, 0.49, 2.2], "O161": [-0.82, 2.44, 0.06], "O164": [2.14, 1.71, 0.06], "N131": [0.37, 1.5, -2.41], "O197": [-0.66, -1.59, 2.35], "N130": [1.24, -1.57, -2.28], "N127": [-1.88, -0.79, -2.3], "Al192": [-0.95, -2.77, 1.17], "O159": [0.54, -3.13, 0.23], "O155": [-2.37, -2.4, 0.18], "Ga146": [-0.98, 2.73, -1.75], "O201": [-2.13, 1.54, 2.18], "Ga149": [2.14, 2.0, -1.81], "O163": [3.37, -0.87, 0.23]}}], "higher_forms_with_the_passivant": {"charge +1": {"r²SCAN": [{"eV_higher": 0.43, "net_spin_moment_mu_B": 0, "new_bonds_angstrom": {"Al192–F276": 1.82}}]}}, "charges_tried_and_not_held_with_the_passivant": {"r²SCAN": {"0": "an electron lay in the stack's own empty states, wholly or in part"}}, "run_times": ["r²SCAN relaxation in our DFT code, 47 runs (274 to 276 atoms): 105 to 1,069 s each on 16 vCPUs (AMD EPYC, AMD EPYC 9755, Intel Xeon, Intel Xeon 6975P-C).", "search of the defect's forms with the learned potential PET-MAD, 6 runs (274 to 276 atoms): 197 to 582 s each on 16 vCPUs (AMD EPYC, Intel Xeon).", "r²SCAN single point with a search for lower states in our DFT code, 7 runs (274 to 276 atoms): 134 to 393 s each on 16 vCPUs (AMD EPYC, AMD EPYC 9755, Intel Xeon).", "r²SCAN rough single points on the proposed forms in our DFT code, 17 runs (274 to 276 atoms): 54 to 260 s each on 16 vCPUs (AMD EPYC, AMD EPYC 9755, AMD EPYC 9R45, Intel Xeon).", "relaxations with a learned potential, and not DFT, 11 runs (274 to 276 atoms): 4 to 23 s each on one shared H100.", "HSE06 relaxation in our DFT code, 8 runs (274 to 276 atoms): 405 to 3,369 s each on 16 vCPUs (AMD EPYC, Intel Xeon, Intel Xeon 6975P-C).", "HSE06 single point with a search for lower states in our DFT code (275 atoms): 43 s on one H200.", "HSE06 relaxation in our DFT code, 3 runs (274 to 276 atoms): 668 to 1,067 s each on 32 vCPUs (AMD EPYC, Intel Xeon).", "HSE06 single point with a search for lower states in our DFT code, 4 runs (274 to 275 atoms): 639 to 1,362 s each on 32 vCPUs (AMD EPYC, Intel Xeon).", "HISS single point with a search for lower states in our DFT code, 4 runs (274 to 275 atoms): 932 to 1,502 s each on 32 vCPUs (AMD EPYC, Intel Xeon).", "HISS single point with a search for lower states in our DFT code (275 atoms): 75 s on one H100.", "TASK single point with a search for lower states in our DFT code, 4 runs (274 to 275 atoms): 131 to 632 s each on 16 vCPUs (AMD EPYC, Intel Xeon).", "HSE06 relaxation in our DFT code (276 atoms): 54 s on one H100.", "HSE06 single point with a search for lower states in our DFT code, 3 runs (276 atoms): 39 to 49 s each on one H100.", "r²SCAN relaxation in our DFT code (275 atoms): 14 s on one H100."]}